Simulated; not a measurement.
{"material": "amorphous Hf₀.₇Ga₀.₃O₁.₈₅ on monolayer MoS₂", "family": "amorphous insulators on monolayer channels", "design": {"channel": "MoS2", "host": "Hf", "guest": "Ga", "share": 0.3, "nitrogen": 0}, "what": "one cell of amorphous Hf₀.₇Ga₀.₃O₁.₈₅", "formula": "Ga12Hf28O74", "method": "Quenched from the melt with the learned potential PET-MAD, which also gave the vibrations, and relaxed with its cell in r²SCAN (our DFT code). The gap with vibrations is from one snapshot, so its difference from the gap at rest is noisy. A gap is at Γ. It passes over one filled level for every 20 anions, and up to as many empty ones that are spread over fewer than ten atoms. The optical permittivity is from r²SCAN in VASP.", "check_against_measurements": {"summary": "This method failed its check, against 20 barriers for holes by photoemission on MoS₂ and WS₂ of one or more layers. A change of insulator was 1.31 eV off (root mean square), where 0.5 was allowed and predicting no change gives 1.28. The values were 1.0 eV off, and the worst, one each of TiO₂ and ZnO, 2.5 eV. Three changes of channel on silica were 0.95 eV off, against 0.57. Six conduction edges by internal photoemission were from 0.4 eV too low to 1.4 eV too high. These figures are from before hydrogen was tethered to the anions in the melt. The channel's gap, which the barrier for electrons subtracts, is unchecked, as are the density, the permittivity and the bonds.", "properties": {}}, "caveats": ["By our own rule, a cell is partly crystallised if its cations' strongest Bragg peak is over half a perfect crystal's. Glassy ones have 0.15 to 0.4 of it, and some lie between.", "The hybrid's gaps of these glasses can miss those of real films by about 2 eV either way. Silica's is 9.9 eV against a measured 8.9 (Afanas'ev and Stesmans, 2000)."], "quench_ps": 14.7, "partly_crystallised": false, "density_g_cm3": 7.878, "optical_permittivity_zz": 3.953, "gap_ev": {"r2scan": 4.337, "hse06": 5.438, "dielectric_dependent_pbe0": 6.215, "dielectric_dependent_pbe0_with_vibrations": 5.965}, "cations": {"Ga": {"anions_around": 4.5, "median_bond_angstrom": 1.881}, "Hf": {"anions_around": 6.321, "median_bond_angstrom": 2.109}}, "largest_force_left_ev_angstrom": 0.024, "structure_from_learned_potential": {"lattice_angstrom": [[11.393, 0.0, 0.0], [0.0, 11.393, 0.0], [0.0, 0.0, 11.393]], "sites_fractional": [["O", 0.2177, 0.6281, 0.7235], ["O", 0.1798, 0.5599, 0.4175], ["O", 0.9836, 0.557, 0.2394], ["O", 0.6157, 0.1465, 0.4146], ["Hf", 0.4456, 0.1019, 0.4601], ["Hf", 0.112, 0.1428, 0.4728], ["Ga", 0.9982, 0.1588, 0.2143], ["Hf", 0.8634, 0.3565, 0.5605], ["O", 0.2349, 0.8002, 0.5062], ["O", 0.1308, 0.1196, 0.6496], ["O", 0.4187, 0.1007, 0.8977], ["Hf", 0.8652, 0.425, 0.2845], ["O", 0.2114, 0.2405, 0.3488], ["O", 0.0555, 0.8095, 0.2262], ["O", 0.0483, 0.8828, 0.9796], ["Hf", 0.6238, 0.8875, 0.0356], ["Ga", 0.9424, 0.7096, 0.2891], ["O", 0.4033, 0.0806, 0.2751], ["O", 0.5929, 0.679, 0.3458], ["Ga", 0.7036, 0.8137, 0.3369], ["O", 0.8348, 0.332, 0.1358], ["Hf", 0.7792, 0.6441, 0.9409], ["O", 0.5069, 0.9973, 0.6082], ["Hf", 0.5057, 0.1617, 0.0542], ["O", 0.1932, 0.9983, 0.8316], ["O", 0.3238, 0.8552, 0.707], ["Hf", 0.2537, 0.1455, 0.206], ["O", 0.7636, 0.7357, 0.4878], ["O", 0.4723, 0.9162, 0.4043], ["O", 0.0013, 0.3067, 0.2837], ["O", 0.618, 0.2327, 0.1823], ["O", 0.1257, 0.2142, 0.0961], ["O", 0.6499, 0.0976, 0.7829], ["Hf", 0.1308, 0.2857, 0.714], ["O", 0.1465, 0.4317, 0.8071], ["O", 0.369, 0.2555, 0.124], ["O", 0.4613, 0.2185, 0.6028], ["O", 0.2893, 0.4258, 0.9779], ["O", 0.2211, 0.0142, 0.0672], ["Hf", 0.6768, 0.4491, 0.7481], ["Hf", 0.2605, 0.6213, 0.5507], ["Hf", 0.7867, 0.1078, 0.4349], ["O", 0.4882, 0.4912, 0.1724], ["Hf", 0.1366, 0.876, 0.3747], ["O", 0.4279, 0.6623, 0.5238], ["O", 0.3129, 0.2837, 0.7715], ["O", 0.8191, 0.2403, 0.9322], ["O", 0.7703, 0.5448, 0.0828], ["Hf", 0.6197, 0.6299, 0.5146], ["O", 0.4038, 0.6253, 0.8465], ["Hf", 0.171, 0.9486, 0.66], ["Hf", 0.0729, 0.0672, 0.9615], ["Hf", 0.929, 0.8479, 0.8477], ["O", 0.4551, 0.966, 0.0722], ["O", 0.0939, 0.2197, 0.8769], ["O", 0.6621, 0.0589, 0.0299], ["O", 0.7486, 0.5112, 0.602], ["Hf", 0.4237, 0.8425, 0.5534], ["Ga", 0.3265, 0.9773, 0.9362], ["O", 0.5549, 0.2741, 0.9357], ["Hf", 0.4833, 0.2181, 0.7818], ["Hf", 0.8848, 0.859, 0.5522], ["O", 0.7272, 0.2933, 0.6769], ["Ga", 0.8673, 0.3926, 0.9892], ["O", 0.2101, 0.4432, 0.2079], ["O", 0.7974, 0.9339, 0.4012], ["O", 0.5779, 0.7802, 0.6205], ["Hf", 0.1743, 0.8221, 0.0927], ["O", 0.9953, 0.7655, 0.4329], ["O", 0.1294, 0.3187, 0.5353], ["O", 0.3019, 0.8173, 0.9534], ["Hf", 0.6449, 0.936, 0.7054], ["Ga", 0.2868, 0.7377, 0.8162], ["O", 0.6946, 0.4691, 0.289], ["O", 0.5605, 0.8648, 0.8583], ["Ga", 0.3527, 0.4213, 0.1276], ["O", 0.1727, 0.6555, 0.0628], ["O", 0.7989, 0.8372, 0.714], ["O", 0.4339, 0.2856, 0.396], ["O", 0.8054, 0.4708, 0.8659], ["Hf", 0.6273, 0.5962, 0.187], ["Ga", 0.4389, 0.3692, 0.5441], ["Hf", 0.7782, 0.1676, 0.101], ["Ga", 0.5351, 0.7047, 0.8734], ["Ga", 0.1463, 0.3417, 0.9696], ["Hf", 0.126, 0.4023, 0.3744], ["O", 0.9361, 0.1895, 0.4911], ["O", 0.5601, 0.4552, 0.4813], ["O", 0.7932, 0.7226, 0.2354], ["O", 0.9344, 0.679, 0.8847], ["Ga", 0.4371, 0.9211, 0.2416], ["O", 0.5042, 0.4085, 0.7497], ["O", 0.2716, 0.0312, 0.4971], ["Hf", 0.8201, 0.1622, 0.7732], ["O", 0.279, 0.8588, 0.2452], ["O", 0.0449, 0.969, 0.5026], ["O", 0.0276, 0.8493, 0.6927], ["O", 0.7674, 0.3089, 0.4137], ["O", 0.9383, 0.0874, 0.0786], ["Ga", 0.1001, 0.5342, 0.1252], ["O", 0.9528, 0.4536, 0.4442], ["O", 0.655, 0.6215, 0.8099], ["O", 0.9292, 0.0364, 0.8401], ["O", 0.79, 0.03, 0.6073], ["Hf", 0.3197, 0.4664, 0.7946], ["O", 0.595, 0.6994, 0.0313], ["O", 0.023, 0.4351, 0.0206], ["Hf", 0.598, 0.3202, 0.3409], ["O", 0.6033, 0.875, 0.2145], ["O", 0.3215, 0.459, 0.6069], ["O", 0.1045, 0.0544, 0.2963], ["O", 0.8388, 0.1271, 0.2655], ["O", 0.7793, 0.8312, 0.9627], ["O", 0.9458, 0.2869, 0.7034]]}, "structure_after_r2scan": {"lattice_angstrom": [[11.274, 0.027, 0.022], [0.027, 11.512, -0.071], [0.022, -0.071, 11.399]], "sites_fractional": [["O", 0.2137, 0.6302, 0.7239], ["O", 0.1827, 0.5561, 0.421], ["O", 0.984, 0.5555, 0.2444], ["O", 0.6161, 0.1465, 0.4134], ["Hf", 0.4455, 0.1027, 0.4605], ["Hf", 0.11, 0.1422, 0.474], ["Ga", 0.9979, 0.1595, 0.2149], ["Hf", 0.8647, 0.3533, 0.5626], ["O", 0.2369, 0.7996, 0.503], ["O", 0.1315, 0.1189, 0.6499], ["O", 0.4171, 0.1013, 0.8953], ["Hf", 0.8664, 0.4238, 0.2912], ["O", 0.2137, 0.2387, 0.3527], ["O", 0.0531, 0.8122, 0.2257], ["O", 0.048, 0.884, 0.9791], ["Hf", 0.6257, 0.8878, 0.0337], ["Ga", 0.9434, 0.709, 0.2898], ["O", 0.4045, 0.0804, 0.274], ["O", 0.5922, 0.678, 0.3449], ["Ga", 0.7028, 0.8113, 0.3348], ["O", 0.8382, 0.3315, 0.1416], ["Hf", 0.7804, 0.6445, 0.9352], ["O", 0.5038, 0.9985, 0.6078], ["Hf", 0.5057, 0.1595, 0.0532], ["O", 0.1935, 0.9967, 0.8311], ["O", 0.3243, 0.854, 0.7048], ["Hf", 0.2539, 0.1473, 0.207], ["O", 0.7661, 0.734, 0.485], ["O", 0.4752, 0.918, 0.4019], ["O", 0.0023, 0.3042, 0.2901], ["O", 0.6173, 0.2331, 0.1819], ["O", 0.125, 0.2155, 0.0978], ["O", 0.6509, 0.0984, 0.7821], ["Hf", 0.133, 0.2842, 0.7159], ["O", 0.1441, 0.4318, 0.8064], ["O", 0.3699, 0.2557, 0.1257], ["O", 0.4623, 0.2206, 0.6024], ["O", 0.287, 0.4242, 0.9786], ["O", 0.2209, 0.0154, 0.0675], ["Hf", 0.676, 0.4511, 0.7461], ["Hf", 0.261, 0.6228, 0.5526], ["Hf", 0.7857, 0.1019, 0.4332], ["O", 0.4866, 0.496, 0.1666], ["Hf", 0.1369, 0.8766, 0.3738], ["O", 0.43, 0.663, 0.5269], ["O", 0.3131, 0.2849, 0.772], ["O", 0.8184, 0.2453, 0.9361], ["O", 0.7719, 0.5419, 0.0758], ["Hf", 0.6207, 0.6305, 0.5133], ["O", 0.4025, 0.6264, 0.8453], ["Hf", 0.1711, 0.9496, 0.6589], ["Hf", 0.0731, 0.0681, 0.9614], ["Hf", 0.9296, 0.8485, 0.8465], ["O", 0.4551, 0.9677, 0.0693], ["O", 0.094, 0.219, 0.8781], ["O", 0.6649, 0.0576, 0.0309], ["O", 0.749, 0.5096, 0.5997], ["Hf", 0.4242, 0.8439, 0.5494], ["Ga", 0.3281, 0.9768, 0.9366], ["O", 0.5549, 0.2719, 0.9379], ["Hf", 0.4845, 0.2187, 0.7827], ["Hf", 0.8848, 0.8577, 0.5522], ["O", 0.7262, 0.294, 0.6797], ["Ga", 0.8596, 0.4018, 0.9974], ["O", 0.2099, 0.4411, 0.21], ["O", 0.7997, 0.9306, 0.3946], ["O", 0.5806, 0.785, 0.6157], ["Hf", 0.173, 0.8222, 0.0917], ["O", 0.9987, 0.7652, 0.4326], ["O", 0.1268, 0.3161, 0.5383], ["O", 0.3016, 0.818, 0.952], ["Hf", 0.6443, 0.9376, 0.7041], ["Ga", 0.2854, 0.7396, 0.8139], ["O", 0.6936, 0.468, 0.2861], ["O", 0.5599, 0.8645, 0.8585], ["Ga", 0.353, 0.4197, 0.1269], ["O", 0.1706, 0.6563, 0.0676], ["O", 0.7985, 0.8378, 0.7146], ["O", 0.4342, 0.2854, 0.3962], ["O", 0.8045, 0.4698, 0.8639], ["Hf", 0.6285, 0.5953, 0.1851], ["Ga", 0.4384, 0.3695, 0.5441], ["Hf", 0.778, 0.1704, 0.102], ["Ga", 0.5345, 0.7059, 0.8736], ["Ga", 0.1423, 0.3418, 0.9708], ["Hf", 0.1289, 0.4001, 0.3784], ["O", 0.9322, 0.186, 0.4941], ["O", 0.5584, 0.4566, 0.4805], ["O", 0.7928, 0.7172, 0.2337], ["O", 0.9359, 0.6802, 0.8777], ["Ga", 0.4378, 0.9221, 0.2398], ["O", 0.5034, 0.4084, 0.7555], ["O", 0.2712, 0.0294, 0.4959], ["Hf", 0.8213, 0.1669, 0.7798], ["O", 0.2795, 0.8602, 0.2431], ["O", 0.0437, 0.9691, 0.5017], ["O", 0.0281, 0.8504, 0.6903], ["O", 0.7677, 0.3102, 0.4155], ["O", 0.9382, 0.0871, 0.0788], ["Ga", 0.1009, 0.5338, 0.1284], ["O", 0.9545, 0.4523, 0.4492], ["O", 0.655, 0.6241, 0.8045], ["O", 0.9279, 0.0372, 0.8399], ["O", 0.7856, 0.0213, 0.6009], ["Hf", 0.3182, 0.4681, 0.7966], ["O", 0.5979, 0.6993, 0.0294], ["O", 0.0208, 0.4372, 0.0234], ["Hf", 0.5993, 0.3198, 0.3415], ["O", 0.603, 0.8717, 0.2113], ["O", 0.3213, 0.4609, 0.6091], ["O", 0.1042, 0.0561, 0.297], ["O", 0.8378, 0.1281, 0.2658], ["O", 0.7811, 0.8305, 0.9611], ["O", 0.9457, 0.2832, 0.7056]]}, "run_times": ["r²SCAN and HSE06 on the channel in our DFT code, 2 runs (3 to 12 atoms): 8 to 30 s each on 16 vCPUs (AMD EPYC, Intel Xeon).", "melt, quench and vibrations of the glass with PET-MAD, 6 runs (114 atoms): 1,248 to 3,515 s each on 4 vCPUs (AMD EPYC, Intel Xeon).", "r²SCAN relaxation of the glass in our DFT code, 6 runs (114 atoms): 141 to 385 s each on 16 vCPUs (AMD EPYC).", "levels of the glass in our DFT code, once with HSE06 and twice with dielectric-dependent PBE0, 6 runs (114 atoms): 635 to 1,113 s each on 16 vCPUs (AMD EPYC, Intel Xeon).", "melt and quench of the film with PET-MAD, 16 runs (126 atoms): 1,435 to 2,856 s each on 4 vCPUs (AMD EPYC, Intel Xeon).", "relaxation of the sheet on the film with PET-MAD and D3, 16 runs (162 atoms): 470 to 765 s each on 4 vCPUs (AMD EPYC).", "r²SCAN+rVV10 relaxation of the stack in our DFT code, 16 runs (162 atoms): 79 to 251 s each on 16 vCPUs (AMD EPYC, Intel Xeon)."]}